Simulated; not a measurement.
{"formula": "SrNi2Ge2", "space_group": "I4/mmm", "property": "surface energy and work function", "of": {"face": "(1 0 1)", "termination": "half a plane of Sr, with Ni at 0.96 Å beneath it as cut"}, "method": {"name": "r²SCAN on a slab", "program": "dft", "known_error": "In our r²SCAN tests, work functions were 0.2 eV too low on average and up to 0.7 (37 faces of 16 crystals), and five elements' mean surface energies within 21% of measurement; compounds' are untested."}, "notes": ["The slab has no spin, so any moment that Ni would take up at the face is left out.", "The surface stress is rough: in our test on one face of a metal, it went from 0.8 to 1.9 N/m with the mesh and the thickness.", "The cut leaves half of one plane on each side, and a face that ends in a whole plane can have very different values.", "The cut breaks 17.3 Sr–Ge (3.29 Å), 17.3 Sr–Ni (3.32 Å) and 8.6 Ni–Ge (2.35 Å) bonds per nm², for the two new faces together.", "The slab is bare and stoichiometric. A learned potential (PET-OMat) chose its cut and starting positions, from which r²SCAN relaxed it. A reconstruction may have been missed, and no other thickness was tried."], "structure": {"cell": {"a": 4.15, "c": 10.359}, "sites": [["Sr", "2a", 0, 0, 0], ["Ni", "4d", 0, 0.5, 0.25], ["Ge", "4e", 0, 0, 0.357]], "relaxed_in": "r²SCAN", "starting_structure": "a calculated one from the Materials Project", "slab": {"atoms": 40, "thickness_A": 15.4, "surface_cell": {"a": 5.95, "b": 8.3, "gamma": 69.6}}}, "values": {"surface_energy_J_per_m2": 1.16, "work_function_eV": 2.5, "tensile_surface_stress_averaged_over_directions_N_per_m": 1.0, "outer_atoms_move_out_from_slab_middle_A": {"Sr": -0.14}}, "ground_state": {"method": "r²SCAN", "program": "dft", "energy_above_hull_meV_per_atom": 0, "magnetic_order": "none"}, "notes_on_the_results": {"notes": ["Another cut of this face gives 1.04 J/m²."]}, "run_times": {"this_property": ["The learned potential PET-OMat, first guess at the structure, which DFT may not use (5 atoms): 8 s on 4 vCPUs (Intel Xeon).", "The learned potential PET-OMat, screening and relaxations of candidate slabs, 3 runs (at most 112 atoms): from 41 s (1 face) to 3.5 min (12 faces) on 16 vCPUs (AMD EPYC), summing to 5.0 min.", "r²SCAN relaxation in a fixed cell (30 atoms, 45 k-points, cell with vacuum, 6 steps): 5 s on one H100 GPU.", "r²SCAN relaxation in a fixed cell (15 atoms, 81 k-points, cell with vacuum, 4 steps): 52 s on 4 vCPUs (Intel Xeon Platinum 8259CL).", "r²SCAN relaxation in a fixed cell, 3 runs (cell with vacuum): from 37 s (20 atoms, 81 k-points, 6 steps) to 88 s (40 atoms, 35 k-points, 5 steps) on 16 vCPUs (AMD EPYC), summing to 2.9 min.", "r²SCAN single point, 5 runs: from 35 s (5 atoms, 2,548 k-points) to 4.3 min (30 atoms, 98 k-points, cell with vacuum) on 4 vCPUs, summing to 7.9 min.", "r²SCAN single point, 5 runs: from 30 s (10 atoms, 1,300 k-points) to 1.7 min (40 atoms, 70 k-points, cell with vacuum) on 16 vCPUs (AMD EPYC), summing to 4.4 min.", "Together these used 3.9 vCPU-hours and 5 s of an H100.", "These runs were for 5 cuts of its faces together."]}}